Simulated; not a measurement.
{"formula": "LaCuZnP2", "space_group": "P3m1", "property": "relaxed structure and formation energy", "method": {"name": "r²SCAN", "program": "dft", "known_error": "On compounds other than oxides and halides in our tests, it missed measured formation enthalpies by 0.06 eV per atom and volumes by 1.6% on average. Its competing phases and elements may have used any of our builds. Put on one zero, their energies agreed within 0.13 meV per atom in nine of ten, but about one magnetic run in fifty ended in another state."}, "notes": ["A learned potential took the relaxation's first steps, and DFT finished it. No distortion of lower symmetry was looked for, except any that an order of spins or orbitals brings, so the crystal may be unstable against one.", "The hull is built from a list of measured and predicted phases of these elements, in the same method. Most of those were relaxed by a learned potential and then loosely by DFT, which in a few left the potential's cell as it was.", "In our tests the cohesive energies of 22 transition metals missed by 0.4 eV per atom on average, and a compound carries its elements' errors in proportion.", "A label such as P1 counts that element's sites, in the structure's order.", "Our list of phases has no other structure of this formula, so none was compared."], "caution": "Some of these results are doubtful; see the notes after them.", "structure": {"cell": {"a": 4.055, "c": 6.789}, "sites": [["La", "1a", 0, 0, 0], ["Cu", "1b", "1/3", "2/3", 0.349], ["Zn", "1c", "2/3", "1/3", 0.6084], ["P", "1b", "1/3", "2/3", 0.7153], ["P", "1c", "2/3", "1/3", 0.2556]], "relaxed_in": "r²SCAN", "before_relaxation": {"source": "a calculated one from the Alexandria database", "space_group": "P3m1", "cell": {"a": 4.076, "c": 6.782}, "sites": [["La", "1a", 0, 0, 0], ["Cu", "1b", "1/3", "2/3", 0.346], ["Zn", "1c", "2/3", "1/3", 0.6101], ["P", "1b", "1/3", "2/3", 0.718], ["P", "1c", "2/3", "1/3", 0.2536]]}}, "values": {"formation_energy_eV_per_atom": -0.912, "energy_above_hull_meV_per_atom": 0, "cohesive_energy_eV_per_atom": 4.13, "band_gap_eV": 0.26, "gap_is_direct": false, "least_direct_gap_eV": 0.99, "density_g_per_cm3": 5.66, "volume_Å3_per_atom": 19.34, "magnetic_order": "none", "dimensions_of_bonding": 3, "is_polar": true, "nearest_neighbours_Å": {"Zn–P": 2.4, "Cu–P": 2.43, "La–P": 2.91}, "neighbours": {"La": "6 P (3 at 2.91 and 3 at 3.04 Å) and 3 Cu at 3.33 Å [LaP₆ octahedron, angles 84 to 94°]", "Cu": "4 P (3 at 2.43 and 1 at 2.49 Å), 3 Zn at 2.93 Å and 3 La at 3.33 Å [CuP₄ tetrahedron, angles 105 to 113°]", "Zn": "4 P (1 at 2.40 and 3 at 2.45 Å) and 3 Cu at 2.93 Å [ZnP₄ tetrahedron]", "P1": "3 Zn at 2.45 Å, 1 Cu at 2.49 Å and 3 La at 3.04 Å", "P2": "1 Zn at 2.40 Å, 3 Cu at 2.43 Å and 3 La at 2.91 Å"}, "shortest_distances_of_other_pairs_Å": {"La–Zn": 3.54}, "lowest_mixture_of_other_formulas": [{"formula": "LaZn3P3", "space_group": "Pnma", "share_of_atoms": 0.457, "formation_energy_eV_per_atom": -0.76, "structure_is_by_analogy": true}, {"formula": "La5Cu19P12", "space_group": "Cm", "share_of_atoms": 0.356, "formation_energy_eV_per_atom": -0.617, "structure_is_by_analogy": true}, {"formula": "LaP", "space_group": "Fm-3m", "share_of_atoms": 0.17, "formation_energy_eV_per_atom": -1.823, "structure_is_from": "the Materials Project"}, {"formula": "Cu3Zn", "space_group": "I4/mmm", "share_of_atoms": 0.016, "formation_energy_eV_per_atom": -0.076, "structure_is_by_analogy": true}], "energy_above_that_mixture_meV_per_atom": -32}, "notes_on_the_results": {"notes": ["With a gap as narrow as this crystal's, r²SCAN can put the wrong valley lowest, as it does in Ge.", "Through its 6 P, La shares edges with 6 La, 3 Cu and 3 Zn, and corners with 6 Cu and 6 Zn. Through its 4 P, Cu shares edges with 3 La and 3 Zn, and corners with 6 La and 6 Cu (Cu–P–Cu 113°). Through its 4 P, Zn shares edges with 3 La and 3 Cu, and corners with 6 La and 6 Zn (Zn–P–Zn 112°).", "The formation energy is relative to double hcp La, fcc Cu, hcp Zn and black P (measured enthalpies usually start from red P or else from white P, which lies higher).", "The relaxed crystal is itself among the listed phases, one built by analogy with a form of CeCuZnP₂.", "No moments survive from a start with parallel spins.", "The band gap is indirect, from Γ to L. The least direct gap lies at Γ.", "In r²SCAN, a gap as narrow as this crystal's is often half the real one, or less."]}, "run_times": {"relaxation_and_ground_state": ["The learned potential PET-MAD, first guess at the structure, which DFT may not use (5 atoms): 9 s on 4 vCPUs (AMD EPYC).", "r²SCAN single point, 5 runs (5 atoms): from 5 s (144 k-points, spin-polarised, light settings) to 11 s (576 k-points) on 4 vCPUs (AMD EPYC), summing to 41 s.", "r²SCAN relaxation (5 atoms, 240 k-points, 5 steps): 12 s on 4 vCPUs (AMD EPYC).", "r²SCAN single point with band energies, 2 runs (5 atoms, 288 k-points): 7 s (bands at 27 k-points) and 12 s (bands at 174 k-points) on 4 vCPUs (AMD EPYC).", "Together these used 5.4 vCPU-minutes."]}}